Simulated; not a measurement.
{"formula": "RhIrIn2", "space_group": "P4/mmm", "property": "band gap", "method": {"name": "HSE06, without phonons or spin–orbit coupling", "program": "dft", "known_error": "In our tests HSE06 closed several narrow gaps, of up to 0.3 eV, and an optical one of 0.75 eV. A zero can also be false where the real crystal has a lower symmetry."}, "values": {"band_gap_eV": 0.0, "band_gap_with_spin_orbit_eV": null}, "structure": {"cell": {"a": 4.588, "c": 3.156}, "sites": [["Rh", "1a", 0, 0, 0], ["Ir", "1c", 0.5, 0.5, 0], ["In", "2e", 0, 0.5, 0.5]], "relaxed_in": "r²SCAN", "starting_structure": "a calculated one from the Alexandria database"}, "ground_state": {"method": "r²SCAN", "program": "dft", "energy_above_hull_meV_per_atom": 52, "band_gap_eV": 0.0, "band_gap_with_spin_orbit_eV": 0.0, "magnetic_order": "none"}, "notes_on_the_results": {"notes": ["HSE06 with spin–orbit coupling wasn't run, since so plain a metal would have no gap with it either."]}, "run_times": {"this_property": ["HSE06 single point with band energies (4 atoms, 250 k-points, bands at 8 k-points): 20 s on 16 vCPUs (Intel Xeon)."]}}